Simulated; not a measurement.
{"formula": "Ti2GaC", "space_group": "P6_3/mmc", "property": "surface energy and work function", "of": {"face": "(0 0 0 1)", "terminations": ["Ti, with C at 1.14 Å beneath it as cut", "Ga, with Ti at 2.20 Å beneath it as cut"]}, "method": {"name": "r²SCAN on a slab", "program": "dft", "known_error": "In our r²SCAN tests, work functions were 0.2 eV too low on average and up to 0.7 (37 faces of 16 crystals), and five elements' mean surface energies within 21% of measurement; compounds' are untested."}, "notes": ["The surface stress is rough: in our test on one face of a metal, it went from 0.8 to 1.9 N/m with the mesh and the thickness.", "The cut breaks 36.8 Ti–Ga (2.82 Å) bonds per nm², for the two new faces together.", "The slab's two sides differ, so its energy and stress are their means, and any pair of numbers is in the order of the terminations.", "The slab is bare and stoichiometric. A learned potential (PET-OMat) chose its cut and starting positions, from which r²SCAN relaxed it, with its middle held. A reconstruction may have been missed, and no other thickness was tried."], "structure": {"cell": {"a": 3.068, "c": 13.356}, "sites": [["Ti", "4f", "1/3", "2/3", 0.5855], ["Ga", "2c", "1/3", "2/3", 0.25], ["C", "2a", 0, 0, 0]], "relaxed_in": "r²SCAN", "starting_structure": "a calculated one from the Materials Project", "slab": {"atoms": 8, "thickness_A": 13.4, "surface_cell": {"a": 3.07, "b": 3.07, "gamma": 120.0}}}, "values": {"mean_surface_energy_J_per_m2": 2.27, "work_function_eV": [4.74, 4.48], "mean_tensile_surface_stress_averaged_over_directions_N_per_m": 2.0, "outer_atoms_move_out_from_slab_middle_A": [{"Ti": -0.01}, {"Ga": -0.04}]}, "ground_state": {"method": "r²SCAN", "program": "dft", "energy_above_hull_meV_per_atom": 0, "magnetic_order": "none"}, "run_times": {"this_property": ["The learned potential PET-OMat, first guess at the structure, which DFT may not use (8 atoms): 9 s on 4 vCPUs (Intel Xeon).", "The learned potential PET-OMat, screening and relaxations of candidate slabs, 3 runs (at most 112 atoms): from 52 s (1 face) to 3.2 min (13 faces) on 16 vCPUs (Intel Xeon), summing to 5.5 min.", "r²SCAN relaxation in a fixed cell (8 atoms, 144 k-points, cell with vacuum, 4 steps): 38 s on 4 vCPUs (Intel Xeon).", "r²SCAN relaxation in a fixed cell, 3 runs (cell with vacuum, 4 steps): from 66 s (32 atoms, 36 k-points) to 4.5 min (64 atoms, 18 k-points) on 16 vCPUs (AMD EPYC), summing to 8.2 min.", "r²SCAN single point, 4 runs (8 atoms): from 50 s (1,620 k-points) to 4.4 min (1,800 k-points) on 4 vCPUs (Intel Xeon), summing to 9.6 min.", "r²SCAN single point, 4 runs: from 40 s (32 atoms, 90 k-points, cell with vacuum) to 3.6 min (64 atoms, 36 k-points, cell with vacuum) on 16 vCPUs, summing to 6.4 min.", "Together these used 6.1 vCPU-hours.", "These runs were for 4 cuts of its faces together."]}}